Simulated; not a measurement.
{"formula": "ZrTi2Pd3", "space_group": "P4/mmm", "property": "Bader charges", "method": {"name": "r²SCAN, with Bader's analysis of the density", "program": "our DFT code", "known_error": "In our tests on over 100 crystals, our DFT code's and VASP's mean charges of an element differed by 0.01 e in the median, and by about 0.3 e at most, in perchlorates, where our DFT code's match a calculation with all the electrons."}, "notes": ["A Bader charge is not an oxidation state: in a salt it's usually smaller, and in an alloy it also counts how the atoms share the space.", "Our own script averages the atoms' charges, and gives any maximum of the density on a bond between two like atoms of a non-metal or metalloid to those atoms.", "Electrons between the atoms, as in an electride, count as an atom's unless the density has a maximum there.", "The remaining notes are on the crystal's structure and ground state.", "r²SCAN can give a metal moments that are too large, or that the real one lacks, and can choose the wrong order."], "structure": {"cell": {"a": 2.904, "c": 11.606}, "sites": [["Zr", "1a", 0, 0, 0], ["Ti", "2g", 0, 0, 0.3385], ["Pd", "1d", 0.5, 0.5, 0.5], ["Pd", "2h", 0.5, 0.5, 0.182]], "relaxed_in": "r²SCAN", "starting_structure": "a calculated one from the Alexandria database"}, "values": {"mean_charges_e": {"Zr": 1.15, "Ti": 1.3, "Pd": -1.25}, "mean_basin_volumes_Å3": {"Zr": 15.0, "Ti": 10.8, "Pd": 20.4}}, "ground_state": {"method": "r²SCAN", "program": "our DFT code", "energy_above_hull_meV_per_atom": 84, "magnetic_order": "antiferromagnetic"}, "run_times": {"this_property": ["Our DFT code, r²SCAN single point with Bader charges (6 atoms, 864 k-points, spin-polarised): 1.9 min on 4 vCPUs (Intel Xeon)."]}}